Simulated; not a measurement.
{"material": "amorphous SiO₂/largely crystalline HfO₂ with an oxide layer of 75% Tl and 25% Ti", "family": "dipole layers between amorphous silica and largely crystalline hafnia", "design": {"dopant": "Tl", "codopant": "Ti", "share": 25}, "added_cations_1e14_per_cm2": {"Ti": 1.81, "Tl": 5.44}, "method": "Learned potentials made this structure. NEP89 quenched the two films, and PET-MAD relaxed them, and then, with every mass set to 25 u, melted the middle of the stack at 5000 K, held it at 3200 K for 4.5 ps, cooled it to 1400 K in 9 ps and then to 100 K, and relaxed it. r²SCAN at 500 eV (PAW, Γ point, dipole correction) then relaxed it for up to 12 steps, towards 0.12 eV/Å. Atoms tagged 0 stayed where the potentials put them, and those tagged 2 moved as one body. The undoped stacks' and crystalline oxides' values were calculated beforehand in the DFT code, with the same PAW files. A threshold shift is the vacuum step of a blank, which is the same stack with a layer of HfO₂, less this stack's.", "check_against_measurements": "This method missed its check: for six elements, differences between mean shifts were 0.32 V off, where 0.25 was allowed and predicting no change gives 0.44. That supports a large change's direction, and not its size. The other quantities are unchecked. Measured with Ti alone, in other stacks: about +0.25 V for 1 nm of its oxide (Maeng et al., Applied Physics Letters 96, 082905, 2010). No measured shift was compared for Tl.", "limits": "There is no silicon channel, gate metal or fixed charge, and the layer was put at the interface by hand. The potentials have no explicit long-range electrostatics. PET-MAD's energies favour large dipoles more than r²SCAN's do, so it probably exaggerates differences between layers. The slab's free faces can set its gap. The melt's height is fixed by an assumed volume for each oxide, which the added thickness mostly repeats.", "note": "This is one small glass. Its step scatters from glass to glass by 0.6 to 1.2 V, depending on the layer, so only the mean of many is a prediction. A state's shares are as the DFT code divides it among the atoms, and another division would give other shares.", "zero_of_the_shifts": "The blank only adds HfO₂ to HfO₂, which should shift nothing, yet its vacuum step lies 0.26 ± 0.05 V from that of the stack with no layer, for an unknown cause. So the zero of these shifts is unsure by about that much, and those from the blank were mostly more negative than the measured ones.", "threshold_shift_of_all_cells_V": {"mean": -0.962, "standard_error": 0.072, "cells": 125, "mean_from_the_stack_with_no_layer": -0.69}, "r2SCAN": {"vacuum_step_hafnia_less_silica_eV": -0.053, "slab_gap_eV": 2.799, "highest_filled_state_shares": {"O": 0.66, "Si": 0.0, "Hf": 0.05, "Tl": 0.29, "Ti": 0.0}, "lowest_empty_state_shares": {"O": 0.21, "Si": 0.01, "Hf": 0.02, "Tl": 0.08, "Ti": 0.67}, "threshold_shift_V": -1.586, "largest_force_left_eV_per_angstrom": 0.088, "dopants": {"Ti": {"effective_coordination_number": 4.58, "oxygen_bond_angstrom": 1.9, "share_of_its_oxygens_on_Si": 0.5, "share_of_its_oxygens_on_Hf": 0.5}, "Tl": {"effective_coordination_number": 3.3, "oxygen_bond_angstrom": 2.613, "share_of_its_oxygens_on_Si": 0.39, "share_of_its_oxygens_on_Hf": 0.61}}, "Si_O_Si_bridges": 45, "oxygens_on_one_Si": 6, "O_O_bonds": 0}, "HSE06_on_that_structure": {"vacuum_step_hafnia_less_silica_eV": -0.073, "slab_gap_eV": 3.477}, "structure_from_the_learned_potentials": {"cell_angstrom": [10.5, 10.5, 29.0], "elements": "O O Si O Si O Si O O O O Si O Si O O Si O O O O O O Si O O O O Si O O O Si Si Si O O Si O O Si O Si O O Si Si O O Si O Si Si O Si Si O O O O O O O O O O O Si O O Si Si O O Hf Hf O O O Hf Hf O O O O Hf Hf O Hf O Hf Hf O O O O O O O Hf Hf O O O O O O O O O Hf Hf O O O Hf Hf O O Hf O Hf O O O O Hf O Hf Hf O Hf Hf O O O O O Hf O Hf O O O O Tl Ti Tl Tl Ti O O Tl O O Tl O O Tl", "tags": "000011001110110101010000001100001000010110110011101011110100011001001010111221221112122122212111212211112111122112121222212221112221122212121221111111111111111", "positions_angstrom": [[2.664, 7.051, 7.454], [5.564, 3.476, 7.925], [6.219, 0.589, 6.955], [2.446, 10.055, 8.865], [5.144, 4.212, 11.685], [5.968, 0.357, 10.451], [6.163, 3.412, 6.424], [1.375, 8.033, 5.421], [8.329, 10.006, 10.114], [6.74, 6.827, 10.107], [9.883, 8.203, 11.594], [8.824, 4.387, 7.242], [4.906, 5.844, 11.79], [4.208, 1.885, 13.646], [7.292, 1.156, 8.067], [0.724, 5.755, 11.328], [5.41, 6.345, 5.931], [4.115, 7.2, 9.751], [6.736, 7.254, 5.622], [0.305, 10.133, 10.061], [0.376, 8.959, 7.672], [8.032, 5.595, 7.922], [9.531, 3.603, 8.483], [0.558, 3.048, 8.505], [3.46, 4.846, 8.503], [6.916, 9.828, 6.22], [7.28, 1.658, 17.852], [4.505, 3.303, 12.846], [0.179, 8.973, 6.074], [4.008, 6.889, 5.237], [3.392, 2.081, 8.525], [5.607, 4.732, 5.607], [0.39, 4.139, 11.413], [7.649, 8.38, 6.412], [3.836, 6.4, 8.38], [9.908, 4.815, 6.102], [5.872, 1.86, 5.958], [9.609, 9.764, 11.098], [5.21, 6.528, 7.529], [1.288, 7.771, 9.824], [8.017, 3.158, 11.592], [7.77, 8.082, 8.023], [5.313, 7.149, 10.856], [9.362, 6.676, 9.667], [9.162, 8.438, 5.775], [3.307, 0.58, 7.903], [7.914, 6.799, 8.976], [10.139, 1.36, 14.743], [9.282, 4.118, 11.363], [0.934, 4.253, 5.996], [9.846, 0.192, 12.36], [4.21, 3.451, 8.789], [7.369, 0.766, 9.695], [4.772, 0.577, 12.782], [1.123, 9.187, 9.053], [5.864, 10.147, 11.954], [0.987, 2.714, 5.375], [4.556, 3.514, 10.353], [1.383, 4.032, 7.526], [1.86, 5.415, 5.363], [4.829, 0.07, 7.651], [0.981, 3.28, 10.083], [7.95, 2.1, 10.384], [2.594, 0.757, 6.448], [7.766, 3.491, 6.443], [6.751, 4.142, 11.631], [0.278, 0.039, 5.567], [2.464, 6.873, 5.834], [5.365, 8.564, 11.678], [0.528, 1.597, 7.756], [0.072, 7.063, 10.633], [1.073, 1.298, 6.226], [0.24, 6.466, 20.122], [2.6, 1.652, 13.871], [8.761, 2.172, 16.264], [2.612, 8.676, 23.343], [1.142, 8.679, 21.949], [5.065, 4.364, 17.217], [9.112, 8.687, 21.742], [2.614, 1.674, 23.342], [4.066, 8.333, 19.601], [10.179, 0.052, 20.169], [5.425, 7.122, 20.095], [1.466, 10.427, 23.763], [1.941, 1.272, 19.179], [2.613, 5.172, 23.34], [0.03, 3.425, 22.227], [7.149, 0.1, 19.938], [7.867, 5.177, 23.327], [3.911, 6.925, 23.712], [5.276, 6.926, 22.237], [6.138, 10.492, 18.285], [3.91, 10.425, 23.717], [5.237, 3.226, 20.051], [8.079, 2.445, 13.03], [7.289, 6.62, 16.143], [9.113, 1.676, 21.745], [4.59, 10.414, 19.876], [1.145, 5.175, 21.944], [5.274, 10.426, 22.239], [3.748, 1.809, 19.638], [9.835, 1.569, 17.854], [1.827, 2.237, 16.509], [7.583, 9.144, 17.724], [3.858, 8.68, 21.756], [0.376, 3.705, 20.144], [7.717, 0.788, 15.253], [8.269, 3.296, 19.633], [10.36, 4.615, 17.911], [6.388, 8.677, 21.943], [5.277, 3.425, 22.236], [9.186, 5.158, 19.534], [2.716, 3.802, 18.796], [6.39, 1.674, 21.95], [7.808, 3.892, 16.643], [0.032, 6.926, 22.225], [6.477, 3.61, 18.432], [9.163, 6.929, 23.695], [6.72, 10.424, 23.761], [7.865, 8.678, 23.328], [9.116, 5.178, 21.742], [1.991, 5.301, 19.98], [1.466, 3.426, 23.763], [9.162, 10.429, 23.705], [3.862, 1.673, 21.756], [2.683, 6.967, 19.26], [3.808, 3.119, 16.46], [0.961, 3.541, 12.775], [7.868, 1.675, 23.332], [0.028, 10.429, 22.229], [3.91, 3.422, 23.712], [6.883, 7.253, 17.93], [0.947, 2.723, 18.304], [6.39, 5.177, 21.942], [6.721, 3.43, 23.758], [1.469, 6.924, 23.758], [5.112, 8.632, 17.91], [9.161, 3.428, 23.698], [9.124, 5.473, 16.427], [3.862, 5.172, 21.756], [8.694, 1.271, 19.684], [1.144, 1.677, 21.947], [6.722, 6.928, 23.756], [8.973, 6.769, 18.086], [7.151, 5.444, 18.961], [9.097, 8.941, 15.882], [8.581, 0.824, 13.649], [1.761, 6.503, 14.358], [7.886, 6.746, 13.517], [1.141, 3.041, 14.671], [4.837, 2.11, 15.104], [10.129, 3.736, 15.469], [0.296, 8.73, 18.767], [9.923, 6.494, 14.96], [2.5, 4.181, 15.145], [2.097, 1.111, 11.442], [4.609, 1.629, 17.823], [7.258, 10.133, 12.755], [1.725, 10.418, 15.567]]}, "structure_after_r2SCAN": {"cell_angstrom": [10.5, 10.5, 29.0], "elements": "O O Si O Si O Si O O O O Si O Si O O Si O O O O O O Si O O O O Si O O O Si Si Si O O Si O O Si O Si O O Si Si O O Si O Si Si O Si Si O O O O O O O O O O O Si O O Si Si O O Hf Hf O O O Hf Hf O O O O Hf Hf O Hf O Hf Hf O O O O O O O Hf Hf O O O O O O O O O Hf Hf O O O Hf Hf O O Hf O Hf O O O O Hf O Hf Hf O Hf Hf O O O O O Hf O Hf O O O O Tl Ti Tl Tl Ti O O Tl O O Tl O O Tl", "tags": "000011001110110101010000001100001000010110110011101011110100011001001010111221221112122122212111212211112111122112121222212221112221122212121221111111111111111", "positions_angstrom": [[2.664, 7.051, 7.454], [5.564, 3.476, 7.925], [6.219, 0.589, 6.955], [2.446, 10.055, 8.865], [5.231, 4.18, 11.658], [6.01, 0.342, 10.447], [6.163, 3.412, 6.424], [1.375, 8.033, 5.421], [8.337, 9.949, 10.072], [6.762, 6.817, 10.094], [9.903, 8.185, 11.581], [8.824, 4.387, 7.242], [4.978, 5.806, 11.773], [4.36, 1.857, 13.641], [7.292, 1.156, 8.067], [0.744, 5.734, 11.297], [5.41, 6.345, 5.931], [4.13, 7.18, 9.757], [6.736, 7.254, 5.622], [0.296, 10.118, 10.031], [0.376, 8.959, 7.672], [8.032, 5.595, 7.922], [9.531, 3.603, 8.483], [0.558, 3.048, 8.505], [3.46, 4.846, 8.503], [6.916, 9.828, 6.22], [7.619, 1.477, 17.847], [4.655, 3.269, 12.844], [0.179, 8.973, 6.074], [4.008, 6.889, 5.237], [3.392, 2.081, 8.525], [5.607, 4.732, 5.607], [0.481, 4.11, 11.432], [7.649, 8.38, 6.412], [3.836, 6.4, 8.38], [9.908, 4.815, 6.102], [5.872, 1.86, 5.958], [9.609, 9.736, 11.073], [5.21, 6.528, 7.529], [1.306, 7.759, 9.811], [8.081, 3.084, 11.613], [7.77, 8.082, 8.023], [5.342, 7.126, 10.853], [9.388, 6.665, 9.644], [9.162, 8.438, 5.775], [3.307, 0.58, 7.903], [7.934, 6.8, 8.975], [10.245, 1.224, 14.672], [9.379, 4.011, 11.459], [0.934, 4.253, 5.996], [9.893, 0.194, 12.3], [4.21, 3.451, 8.789], [7.406, 0.738, 9.688], [4.865, 0.531, 12.779], [1.131, 9.177, 9.05], [5.934, 10.101, 11.939], [0.987, 2.714, 5.375], [4.569, 3.506, 10.348], [1.383, 4.032, 7.526], [1.86, 5.415, 5.363], [4.829, 0.07, 7.651], [1.013, 3.261, 10.07], [8.046, 2.041, 10.383], [2.594, 0.757, 6.448], [7.766, 3.491, 6.443], [6.832, 4.094, 11.537], [0.278, 0.039, 5.567], [2.464, 6.873, 5.834], [5.387, 8.54, 11.664], [0.528, 1.597, 7.756], [0.09, 7.047, 10.623], [1.073, 1.298, 6.226], [0.654, 6.258, 20.065], [2.746, 1.635, 13.838], [9.04, 1.988, 16.254], [3.023, 8.468, 23.294], [1.553, 8.471, 21.9], [5.429, 4.245, 17.229], [9.524, 8.479, 21.693], [3.025, 1.466, 23.293], [4.448, 8.142, 19.547], [10.538, -0.16, 20.107], [5.864, 6.974, 20.002], [1.878, 10.22, 23.714], [2.297, 1.096, 19.12], [3.024, 4.964, 23.291], [0.441, 3.218, 22.178], [7.481, -0.103, 19.899], [8.278, 4.97, 23.278], [4.322, 6.717, 23.664], [5.687, 6.719, 22.188], [6.487, 10.309, 18.228], [4.321, 10.217, 23.669], [5.589, 3.029, 20.013], [8.054, 2.356, 13.045], [7.565, 6.417, 16.177], [9.524, 1.469, 21.696], [4.935, 10.218, 19.796], [1.556, 4.967, 21.895], [5.685, 10.218, 22.19], [4.108, 1.596, 19.594], [10.165, 1.354, 17.805], [2.089, 2.115, 16.437], [7.938, 8.972, 17.704], [4.27, 8.472, 21.708], [0.794, 3.501, 20.098], [7.874, 0.631, 15.283], [8.66, 3.09, 19.596], [10.673, 4.411, 17.87], [6.799, 8.47, 21.894], [5.688, 3.218, 22.187], [9.556, 4.959, 19.506], [3.058, 3.629, 18.64], [6.802, 1.467, 21.901], [8.109, 3.712, 16.637], [0.443, 6.719, 22.176], [6.835, 3.438, 18.415], [9.574, 6.722, 23.646], [7.131, 10.216, 23.712], [8.276, 8.47, 23.279], [9.527, 4.971, 21.693], [2.378, 5.1, 19.925], [1.877, 3.219, 23.714], [9.573, 10.221, 23.656], [4.274, 1.465, 21.707], [3.106, 6.744, 19.22], [4.079, 3.068, 16.541], [1.177, 3.566, 12.755], [8.279, 1.468, 23.284], [0.439, 10.221, 22.181], [4.322, 3.214, 23.663], [7.218, 7.073, 17.979], [1.255, 2.518, 18.273], [6.802, 4.97, 21.893], [7.132, 3.222, 23.709], [1.88, 6.716, 23.709], [5.46, 8.444, 17.848], [9.572, 3.22, 23.649], [9.409, 5.302, 16.408], [4.273, 4.965, 21.707], [9.042, 1.049, 19.66], [1.555, 1.47, 21.899], [7.133, 6.72, 23.707], [9.32, 6.604, 18.075], [7.537, 5.244, 18.971], [9.434, 8.809, 15.876], [8.647, 0.738, 13.651], [1.882, 6.429, 14.104], [7.9, 6.66, 13.668], [1.454, 3.016, 14.683], [4.99, 2.046, 15.093], [10.385, 3.588, 15.442], [0.691, 8.529, 18.726], [10.132, 6.342, 14.92], [2.766, 4.144, 15.178], [2.079, 1.071, 11.503], [4.94, 1.494, 17.769], [7.336, 10.042, 12.715], [1.964, 10.331, 15.492]]}, "run_times": ["melt and quench of 2 cells with the learned potential PET-MAD, 64 runs (159 atoms): 1,997 to 5,311 s each on 4 vCPUs (AMD EPYC, Intel Xeon).", "r²SCAN relaxation, 125 runs (159 atoms): 112 to 1,273 s each on 16 vCPUs (AMD EPYC, Intel Xeon).", "HSE06 single point, 4 runs (159 atoms): 459 to 720 s each on 16 vCPUs (AMD EPYC)."]}